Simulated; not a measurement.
{"formula": "BaAu5Ga3", "space_group": "Cmcm", "property": "electric field gradients and quadrupole couplings", "method": {"name": "r²SCAN", "program": "dft", "known_error": "These runs use's own PAW data, which differ from the ground state's."}, "notes": ["The gradients are for atoms at rest. Vzz is the tensor's principal value of largest size. A coupling is the size of eQVzz/h, for the isotope's tabulated quadrupole moment Q (Stone, IAEA, INDC(NDS)-0833, 2021). A site's number counts its element's sites in the structure's order.", "Spin–orbit coupling is left out, which can move the gradients at and beside Au. In our tests it moved some heavy elements' by next to nothing, and Bi's in Bi₂Se₃ by over half."], "caution": "Some of these results are doubtful; see the notes after them.", "values": {"sites": {"Ba": {"Vzz_1e21_V_per_m2": -1.8, "asymmetry": 0.24, "isotope": "137Ba", "quadrupole_coupling_size_MHz": 10.3, "highest_NQR_line_MHz": 5.19}, "Au1": {"Vzz_1e21_V_per_m2": -10.3, "asymmetry": 0.76, "Vzz_axis": "towards a neighbouring Au", "isotope": "197Au", "quadrupole_coupling_size_MHz": 136, "highest_NQR_line_MHz": 74.4}, "Au2": {"Vzz_1e21_V_per_m2": -15.4, "asymmetry": 0.92, "Vzz_axis": "at 29° to its shortest bond (to Ga)", "isotope": "197Au", "quadrupole_coupling_size_MHz": 203, "highest_NQR_line_MHz": 115}, "Au3": {"Vzz_1e21_V_per_m2": -17.7, "asymmetry": 0.02, "Vzz_axis": "towards a neighbouring Au", "isotope": "197Au", "quadrupole_coupling_size_MHz": 234, "highest_NQR_line_MHz": 117}, "Ga1": {"Vzz_1e21_V_per_m2": -3.1, "asymmetry": 0.77, "isotope": "69Ga", "quadrupole_coupling_size_MHz": 12.8, "highest_NQR_line_MHz": 7.01}, "Ga2": {"Vzz_1e21_V_per_m2": -5.16, "asymmetry": 0.02, "isotope": "69Ga", "quadrupole_coupling_size_MHz": 21.3, "highest_NQR_line_MHz": 10.7}}}, "structure": {"cell": {"a": 4.149, "b": 13.463, "c": 13.519}, "sites": [["Ba", "4c", 0, 0.1663, 0.25], ["Au", "4a", 0, 0, 0], ["Au", "8f", 0, 0.1983, 0.5803], ["Au", "8f", 0, 0.4673, 0.1496], ["Ga", "4c", 0, 0.888, 0.25], ["Ga", "8f", 0, 0.3767, 0.5318]], "relaxed_in": "r²SCAN", "starting_structure": "a calculated one from the Alexandria database"}, "ground_state": {"method": "r²SCAN", "program": "dft", "energy_above_hull_meV_per_atom": 25, "magnetic_order": "none"}, "notes_on_the_results": {"notes": ["At Au1, a coarser mesh of k-points changes the gradient by 6%.", "By Löwdin's projections in the DFT code, Au1's d orbitals hold 9.64 electrons, and dxy + dx²−y² − (dxz + dyz)/2 − dz² is 0.00, with z along the axis of Vzz; Au2's d orbitals hold 9.62 electrons, and dxy + dx²−y² − (dxz + dyz)/2 − dz² is +0.04, with z along the axis of Vzz; Au3's d orbitals hold 9.63 electrons, and dxy + dx²−y² − (dxz + dyz)/2 − dz² is +0.04, with z along the axis of Vzz. These counts move charge from anions to cations, so they compare only between sites with like neighbours, and to about 0.03 electron. A positive imbalance makes Vzz more positive, but uneven p orbitals, which aren't counted, often outweigh it.", "The gradient at Au1, Au2 and Au3 is less sure than the known error says. Those of linear gold(I) were 11 to 38% too small, and those of square-planar gold(III) up to 1.9 mm/s off, most of all where the measured one is near zero.", "At Ba, Ga1 and Ga2, a coarser mesh of k-points may change the gradient by up to a quarter, or by 0.04 × 10²¹ V/m² where it is small.", "Where the asymmetry is near 1, Vzz's sign and axis say little."]}, "run_times": {"this_property": ["r²SCAN single point with electric field gradients (18 atoms, 576 k-points): 63 s on 16 vCPUs (Intel Xeon).", "r²SCAN single point with electric field gradients on a coarser k-mesh as a check (18 atoms, 240 k-points): 74 s on 4 vCPUs (Intel Xeon).", "r²SCAN single point (18 atoms, 240 k-points): 41 s on 16 vCPUs (Intel Xeon).", "Together these used 33 vCPU-minutes."]}}